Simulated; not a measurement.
{"film": "amorphous InGaZnO₄ of low density (5.53 g/cm³)", "defect": "an oxygen vacancy", "method": "Plane-wave PAW DFT in VASP 6.6.1, with the potentials In_d, Ga_d_GW, Zn, O and H, at 450 eV, in a periodic amorphous cell of about 72 metal atoms, made self-consistent at the one k-point (¼, ¼, ¼). Each run begins with a rough one in PBEsol, which in a charged cell gives a BRMIX warning, as it starts from neutral atoms. Every run is a single point at a structure that r²SCAN relaxed in our DFT code, in a cell that a learned potential had quenched. A defect's structure is a minimum from a search about one site. It needn't be the lowest there, nor its charge the stable one. The cell has one defect for about 100 O, and a uniform background cancels any charge. Its O are matched to the perfect film's by the least movement, which also names any vacant site, and a distance from the defect is from the nearest of that site and its H. r²SCAN and LAK are meta-GGAs, and HSE06 is a screened hybrid. A hyperfine coupling, as ESR or ENDOR sees it, is between the cell's one unpaired electron and a nucleus, with the atoms at rest, scalar relativity and no spin–orbit coupling. It has an isotropic (Fermi contact) part and a dipolar one, and its principal values include both. The core's polarisation is included for O, and left out for the metals. The nuclear g-factors are 5.586 for ¹H, −0.758 for ¹⁷O, 1.231 for ¹¹⁵In, 1.344 for ⁶⁹Ga and 0.350 for ⁶⁷Zn, from PySCF's table. An atom's spin is that within its own sphere, so the atoms' spins add up to less than one, and H's small sphere holds only about 37% of a neutral H atom's. The spread is the share of the atoms over which the spin lies, by the participation ratio of their spins' sizes. The pattern's standard deviation is that in field of all the ESR lines together, resolved splittings included, from the couplings of all the cell's In, Ga and H, taken as those isotopes, over all directions, at a g of 2 and in a much greater field. It isn't one line's width, and where one nucleus gives most of it, ESR may see separate lines. In, Ga and Zn count as bonded to O within 2.65, 2.35 and 2.5 Å, and to H within 2.45, 2.2 and 2.25, and H to O within 1.3.", "film's_making": "The film is modelled by 8 cubic, periodic and stoichiometric cells of 168 atoms, with no surface and no hydrogen of their own. A learned potential cooled each from a melt, at 10 K/ps from 1,900 to 700 K, in a swollen box that it then released, which left it less dense, with wider voids. r²SCAN relaxed the cells to zero pressure, though a cube keeps a shear stress of about 1 GPa, and aged them: it put a vacancy (neutral, and +2) or a proton at each O, or a hydride beside each metal atom, relaxed, undid that and relaxed again, and kept any form that was over 0.04 eV lower with no O–O or metal–metal bond. A wider search can still find lower ones. A sputtered or ALD film isn't made so, and its structure may differ.", "known_errors": "Such a form is almost never the stable one, and many sites have none. Of about 2,100, 99% lay over the mean of the two neighbouring charges in HSE06, and a neutral H atom by 1.7 to 3.2 eV. In eight small radicals in r²SCAN, each element's largest principal values were on average within 3% of those of PySCF with all electrons. In another, whose spin lies in a p orbital of O, r²SCAN's isotropic part there was 50% too large, and HSE06's 4%. At a Zn with spin in its d shell, the core's term that is left out can exceed the isotropic coupling. In six defects' cells in r²SCAN, four k-points moved the largest isotropic coupling by at most 3%, though in three the gap closed, so a larger cell, which wasn't tried, might not hold the electron so. LAK's and HSE06's values are at r²SCAN's structure, and would differ at their own. No second code has repeated a film.", "lab_check": "Against the largest principal values at ten nuclei, of interstitial Zn in ZnSe, H in CaF₂, muonium in MgO and the radicals ZnH, GaO and InO, HSE06's median miss was 5%, with eight within 30%, which passes our bars of 15% and three quarters. r²SCAN's was 5%, and LAK's 6%. But the only Ga and In among them, in GaO and InO, were 46 and 68% too small in HSE06, 30 and 44% in r²SCAN, and 10 and 12% in LAK. We found no measured coupling of a vacancy, or in a film.", "series": "Hyperfine couplings: oxygen vacancies in amorphous InGaZnO₄ of low density (5.53 g/cm³)", "cell": {"name": "cell 8, site 142", "atoms_with_no_defect": "In24 Ga24 Zn24 O96", "side_Å": 13.19, "film's_density_g/cm³": 5.53}, "charge": "+1", "metals_about_the_vacant_site_in_the_perfect_film": "Ga2Zn2", "electrons": "one more than O²⁻, OH⁻, H⁻ and H₂ need", "spin's_spread": {"r²SCAN": 0.042, "LAK": 0.042, "HSE06": 0.037}, "atom_with_the_most_spin_in_its_sphere": {"r²SCAN": "Ga 34", "LAK": "Ga 34", "HSE06": "Ga 34"}, "nuclei,_which_are_any_H_and_the_atoms_with_the_most_spin_or_contact_density": [{"nucleus": "⁶⁹Ga of atom 34", "neighbours": "O at 1.84, 1.87 and 1.87 Å; nearest metal Zn at 2.56 Å", "from_the_defect_Å": 2.09, "in_the_perfect_film": "O at 1.88, 1.92, 1.99, 2.02 and 2.02 Å; nearest metal Ga at 2.89 Å", "moved_from_there_Å": 0.36, "spin_in_s,_p_and_d": {"r²SCAN": "0.072 0.100 0.013", "LAK": "0.076 0.102 0.012", "HSE06": "0.079 0.108 0.014"}, "isotropic_coupling_MHz": {"r²SCAN": 1370, "LAK": 1423, "HSE06": 1463}, "principal_values_MHz": {"r²SCAN": [1302, 1303, 1506], "LAK": [1350, 1351, 1569], "HSE06": [1390, 1391, 1607]}}, {"nucleus": "⁶⁷Zn of atom 60", "neighbours": "O at 1.84 and 1.86 Å; nearest metal Ga at 2.56 Å", "from_the_defect_Å": 1.8, "in_the_perfect_film": "O at 1.97, 1.98, 2.00 and 2.02 Å; nearest metal Ga at 2.85 Å", "moved_from_there_Å": 1.98, "spin_in_s,_p_and_d": {"r²SCAN": "0.041 0.061 0.032", "LAK": "0.042 0.064 0.030", "HSE06": "0.044 0.064 0.029"}, "isotropic_coupling_MHz": {"r²SCAN": 182, "LAK": 177, "HSE06": 190}, "principal_values_MHz": {"r²SCAN": [165, 177, 204], "LAK": [159, 171, 199], "HSE06": [173, 184, 213]}}, {"nucleus": "¹⁷O of atom 134", "neighbours_(and_how_many_O_each_metal_has)": "Ga at 1.85 Å (4 O), Zn at 1.86 Å (2 O), Ga at 1.87 Å (4 O)", "from_the_defect_Å": 3.16, "in_the_perfect_film": "Ga at 1.85 Å (4 O), Ga at 1.85 Å (4 O), Ga at 2.02 Å (5 O)", "moved_from_there_Å": 0.51, "spin_in_s,_p_and_d": {"r²SCAN": "0.008 0.097 0.000", "LAK": "0.008 0.095 0.000", "HSE06": "0.009 0.092 0.000"}, "isotropic_coupling_MHz": {"r²SCAN": -71, "LAK": -76, "HSE06": -71}, "principal_values_MHz": {"r²SCAN": [-52, -52, -110], "LAK": [-58, -58, -112], "HSE06": [-52, -52, -108]}}, {"nucleus": "¹⁷O of atom 124", "neighbours_(and_how_many_O_each_metal_has)": "Ga at 1.87 Å (3 O), Ga at 1.91 Å (4 O), In at 2.29 Å (6 O), In at 2.46 Å (6 O)", "from_the_defect_Å": 2.96, "in_the_perfect_film": "Ga at 1.88 Å (4 O), Ga at 1.99 Å (5 O), In at 2.24 Å (6 O)", "moved_from_there_Å": 0.21, "spin_in_s,_p_and_d": {"r²SCAN": "0.003 0.045 0.000", "LAK": "0.003 0.048 0.000", "HSE06": "0.003 0.043 0.000"}, "isotropic_coupling_MHz": {"r²SCAN": -27.2, "LAK": -29.6, "HSE06": -26.8}, "principal_values_MHz": {"r²SCAN": [-17.9, -18.1, -45.6], "LAK": [-20.3, -20.6, -47.9], "HSE06": [-17.7, -18.0, -44.8]}}, {"nucleus": "⁶⁹Ga of atom 27", "neighbours": "O at 1.83, 1.84, 1.86 and 1.90 Å; nearest metal Zn at 3.02 Å", "from_the_defect_Å": 4.4, "in_the_perfect_film": "O at 1.84, 1.84, 1.85 and 1.86 Å; nearest metal Zn at 3.03 Å", "moved_from_there_Å": 0.11, "spin_in_s,_p_and_d": {"r²SCAN": "0.002 0.003 0.002", "LAK": "0.002 0.003 0.001", "HSE06": "0.002 0.003 0.001"}, "isotropic_coupling_MHz": {"r²SCAN": 34.8, "LAK": 32.8, "HSE06": 32.1}, "principal_values_MHz": {"r²SCAN": [31.7, 31.9, 40.7], "LAK": [29.6, 29.8, 39.0], "HSE06": [29.1, 29.2, 37.8]}}, {"nucleus": "⁶⁷Zn of atom 51", "neighbours": "O at 1.80, 1.82 and 2.12 Å; nearest metal Zn at 2.80 Å", "from_the_defect_Å": 2.61, "in_the_perfect_film": "O at 1.91, 1.93, 1.99 and 2.02 Å; nearest metal Zn at 2.85 Å", "moved_from_there_Å": 0.65, "spin_in_s,_p_and_d": {"r²SCAN": "-0.002 -0.002 0.004", "LAK": "-0.002 -0.002 0.004", "HSE06": "-0.001 -0.001 0.003"}, "isotropic_coupling_MHz": {"r²SCAN": -7.2, "LAK": -8.0, "HSE06": -6.0}, "principal_values_MHz": {"r²SCAN": [-6.6, -6.7, -8.2], "LAK": [-7.4, -7.6, -9.1], "HSE06": [-5.5, -5.7, -6.8]}}], "ESR_pattern's_standard_deviation_mT": {"whole": {"r²SCAN": 54.9, "LAK": 57.1, "HSE06": 58.6}, "without_the_nucleus_that_adds_most": {"r²SCAN": 2.6, "LAK": 2.6, "HSE06": 2.4}}, "run_times": ["r²SCAN single point with spin, and hyperfine couplings, in VASP (167 atoms): 1,952 s on 16 vCPUs (AMD EPYC).", "LAK single point with spin, and hyperfine couplings, in VASP (167 atoms): 3,012 s on 16 vCPUs (AMD EPYC).", "HSE06 single point with spin, and hyperfine couplings, in VASP (167 atoms): 4,441 s on 32 vCPUs (AMD EPYC)."]}